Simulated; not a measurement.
{"material": "amorphous La₈₁Si₁₉ oxide", "nominal_atomic_percent": {"La": 31.21, "O": 61.46, "Si": 7.32}, "how_its_cells_were_made": "The learned potential PET-MAD-S 1.6 cooled 6 melts of about 102 atoms (starting temperature 3700 to 3800 K) at 80 to 83 K/ps, with its pressure corrected to DFT's, to 45% of their starting temperature, and then to 300 K in a few ps. VASP, in r²SCAN+rVV10 without spin, then relaxed each glass's atoms and volume at 0 K. Springs kept the hot anions from pairing. So fast a quench leaves more disorder than a real glass has, and the composition may really crystallise or unmix.", "cells": 6, "density": {"method": "The volume that VASP's r²SCAN+rVV10 gave after the learned potential's quench.", "known_error": "It was 4% from the measured density (root mean square) in 45 oxide glasses and dense films.", "g_per_cm3": 5.78}, "thermal_conductivity": {"method": "Calculated by the harmonic theory of Allen and Feldman, in r²SCAN+rVV10 without spin, by our plane-wave PAW DFT code. That relaxed each cell's atoms again at its volume, to 0.003 eV/Å, and found its force constants by perturbation theory, at 500 eV and Γ. They were interpolated to 4×4×4 wavevectors, with the long-ranged forces of the Born charges. A mode's diffusivity sums its couplings to the others by the heat flux, and we gave that sum's delta function a Gaussian's standard deviation of 0.82 to 0.85 meV, which is four spacings of the lower half of the modes. The modes have Bose–Einstein statistics, and the structure is frozen at every temperature. Anharmonicity, the long free paths of sound waves, any electrons' heat and a film's interfaces are left out.", "known_error": "It usually reads low, and it failed its check on films. For about 55 bulk oxide glasses at room temperature, it gave a median 0.8 of the measured value, and 0.65 to 1.1 for eight in ten. About a quarter of those were measured as diffusivities, which we multiplied by our own heat capacities. For 19 oxide and nitride films the median was 0.8 too, but that range was 0.5 to 1.6, and it predicted the changes between one laboratory's films no better than assuming none. In–Zn and In–Ga–Zn oxides read 0.45 to 0.75, and no oxide of Hf or Zr could be checked. Other temperatures are nearly unchecked, and the cold values can be much lower still, as Si₃N₄'s was at 100 K.", "numerical_tests": "In tests on three to fourteen oxide cells each, other k-points, a higher cutoff or HSE06 moved the value at 300 K by under 2%. Twice the atoms moved Al₂O₃'s by 2%, and SiO₂'s by −1 ± 8%. VASP's force constants, with our own sum, agreed within 3% in two cells.", "cautions": ["Some of these results are doubtful; see the notes after them."], "at_300_k_w_per_m_k": 0.691, "its_standard_error_over_the_cells": 0.004, "by_cell_at_300_k_w_per_m_k": {"1": 0.691, "2": 0.703, "3": 0.703, "4": 0.684, "5": 0.683, "6": 0.679}, "thermal_diffusivity_at_300_k_mm2_per_s": 0.331, "by_temperature_w_per_m_k": {"100 K": 0.409, "150 K": 0.529, "200 K": 0.607, "250 K": 0.657, "300 K": 0.691, "400 K": 0.731, "500 K": 0.752, "600 K": 0.765}, "notes_on_the_results": {"cautions": ["In cells 1, 2 and 6, some interpolated modes away from Γ are imaginary, and are left out."]}}, "minimum_thermal_conductivity": {"method": "Cahill and Pohl's formula, for comparison, with the speeds of sound from Voigt's averages of VASP's r²SCAN+rVV10 elastic constants. For those a learned potential proposed how the ions follow a strain.", "known_error": "For about 75 oxides and nitrides, the value at 300 K was a median 1.0 times the measured one, and 0.7 to 1.6 for eight in ten. Such cells' Young's moduli average about a fifth under the measured ones, so the speeds are probably a tenth low.", "longitudinal_and_transverse_speeds_km_per_s": [4.53, 2.24], "at_300_k_w_per_m_k": 0.73, "at_high_temperature_w_per_m_k": 0.79}, "thermodynamics": {"method": "Our harmonic sums over the same r²SCAN+rVV10 modes of our DFT code, at constant volume.", "known_error": "They weren't checked against measurements. They leave out anharmonicity, expansion, the glass transition and the configurational entropy.", "heat_capacity_j_per_g_k": {"100 K": 0.182, "150 K": 0.254, "200 K": 0.303, "250 K": 0.337, "300 K": 0.361, "400 K": 0.392, "500 K": 0.41, "600 K": 0.421}, "vibrational_entropy_at_300_k_j_per_k_and_mole_of_atoms": 24.3, "zero_point_energy_mev_per_atom": 59.6}, "vibrations": {"method": "Our sums over the same harmonic r²SCAN+rVV10 modes and Allen–Feldman diffusivities of our DFT code, with the cells pooled. A participation ratio is 1 where all atoms share a mode's energy equally.", "known_error": "They weren't checked against measurements. In four cells of various glasses, VASP's wavenumbers agreed within about 5 cm⁻¹ (root mean square). So small a cell describes the lowest band poorly, and overstates a localised mode's participation ratio.", "columns": ["per cent of the modes", "their mean diffusivity in mm²/s", "per cent of the conductivity at 300 K", "their mean participation ratio at Γ", "per cent of the infrared intensity at Γ, by the Born charges of every cell"], "by_wavenumber_per_cm": {"0 to 100": [14.3, 0.534, 28.6, 0.26, 2.2], "100 to 200": [23.7, 0.344, 29.6, 0.36, 14.2], "200 to 300": [19.4, 0.255, 16.5, 0.36, 34.8], "300 to 400": [14.6, 0.272, 12.0, 0.29, 17.4], "400 to 500": [9.7, 0.329, 8.2, 0.35, 7.8], "500 to 600": [8.4, 0.232, 4.4, 0.31, 2.9], "600 to 700": [0.4, 0.012, 0.0, 0.05, 0.2], "700 to 800": [0.2, 0.008, 0.0, 0.04, 0.2], "800 to 900": [4.8, 0.05, 0.3, 0.06, 9.3], "900 to 1000": [4.3, 0.117, 0.4, 0.07, 10.3], "1000 to 1100": [0.2, 0.034, 0.0, 0.02, 0.6]}}, "dielectric_response": {"method": "Perturbation theory in r²SCAN+rVV10 by our DFT code, on a shifted 2×2×2 mesh, with the ions' part from the harmonic modes at Γ. One soft mode can dominate that part in a cell, so these are medians over every cell.", "known_error": "These weren't themselves checked against measurements. In 356 oxide cells both constants were a median 2% above those of a method in VASP, whose static constant erred by about 25% against measured oxides. That one was 1.6 to 1.8 times too high for five of nine films with much La or Zr, and only 0.4 to 0.6 of the four highest measured constants, those of Nb₂O₅, SrTa₂O₆, LaLuO₃ and a bismuth borate.", "electronic_dielectric_constant": 3.97, "static_dielectric_constant": 24.0, "mean_born_charges_e": {"La": 4.04, "O": -2.43, "Si": 3.12}}, "run_times": ["r²SCAN+rVV10 relaxation, perturbation theory with a field and Allen–Feldman sums in our DFT code, 6 runs (101 to 104 atoms): 622 to 942 s each on 16 vCPUs (AMD EPYC)."]}